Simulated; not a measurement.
{"formula": "Pt(NH3)2(NO2)2", "space_group": "C2/m", "property": "effective masses", "method": {"name": "r²SCAN+rVV10 without spin–orbit coupling or phonons, as the bare bands' conductivity masses, averaged over each edge's carriers at 300 K", "program": "The DFT code and BoltzTraP2 26.3.1"}, "notes": ["A carrier's mass is the harmonic mean over directions.", "The distance to the next band is the least at one k-point, among the states within 0.1 eV of the edge.", "Spin–orbit coupling on its heavy atoms can change the masses markedly.", "Coordinates of k are in the reciprocal axes of the conventional cell.", "The remaining notes are on the crystal's structure and ground state.", "In a crystal of molecules, the gap in r²SCAN+rVV10 was typically 35 to 45% narrower than by G₀W₀ in our tests.", "With spin–orbit coupling a gap in r²SCAN+rVV10 is usually too narrow, so it needn't be nearer the real one than the gap without."], "caution": "Some of these results are doubtful; see the notes after them.", "structure": {"cell": {"a": 7.4, "b": 8.929, "c": 4.288, "beta": 96.98}, "sites": [["Pt", "2a", 0, 0, 0], ["O", "8j", 0.0987, 0.2949, 0.2039], ["N", "4g", 0, 0.2247, 0], ["N", "4i", 0.2493, 0, 0.2644], ["H", "4i", 0.3504, 0, 0.1223], ["H", "8j", 0.2333, 0.4072, 0.597]], "relaxed_in": "r²SCAN+rVV10", "starting_structure": "a calculated one from the Materials Project"}, "values": {"electron_mass_mₑ": 2.2, "electron_masses_by_direction_mₑ": {"along b": 1.4, "at 11° from a": 2.3, "at 11° from the normal to the ab plane": 5.8}, "electron_density_of_states_mass_mₑ": 2.6, "effective_density_of_conduction_states_at_300_K_per_cm3": 1.1e+20, "conduction_bottom_at": "zone-boundary point k = (0, 0, 0.5)", "distance_to_the_next_conduction_band_eV": 1.16, "hole_mass_mₑ": 3.4, "hole_masses_by_direction_mₑ": {"normal to the ab plane": 1.6, "along a": 5.4, "along b": 13}, "hole_density_of_states_mass_mₑ": 5.1, "effective_density_of_valence_states_at_300_K_per_cm3": 2.8e+20, "valence_top_at": "zone-boundary point k = (0, 1, 0.5)", "distance_to_the_next_valence_band_eV": 0.16}, "ground_state": {"method": "r²SCAN+rVV10", "program": "dft", "energy_above_hull_meV_per_atom": 278, "magnetic_order": "none"}, "notes_on_the_results": {"notes": ["The remaining notes are on the crystal's structure and ground state.", "The crystal's relaxation began in space group C2 with 15 atoms in the primitive cell, and ended within 0.03 Å of the higher symmetry of space group C2/m."], "on_the_method": {"known_error": "We have no test on crystals of molecules or on bands as narrow as its holes', whose masses depend strongly on the functional, and whose real carriers often hop as small polarons."}}, "run_times": {"this_property": ["r²SCAN+rVV10 single point with band energies, 5 runs (15 atoms, 75 k-points): from 5 s (bands at 124 k-points) to 10 s (bands at 320 k-points) on 16 vCPUs (AMD EPYC), summing to 44 s.", "BoltzTraP2, band interpolation and Boltzmann transport (15 atoms, 4 bands, 543 irreducible k-points): 11 s on 4 vCPUs (AMD EPYC).", "Together these used 12 vCPU-minutes."]}}